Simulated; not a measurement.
{"series": "Interstitial F at the dislocations of Au", "what_changes": "the dislocation", "about": "These values are gathered from the members' own records, and the series may have further members that aren't given here. A pair of members is compared in the methods that have both. The methods disagree on it if two put it in opposite orders, each by more than any stated margin, and it's otherwise too close to tell if one is within that margin. Signs are counted likewise. A percentage is null where the mean size is within the margin. Agreement between methods doesn't show that they're right.", "quantities": [{"quantity": "the binding energy at the best place found, in eV (positive for attraction)", "methods_and_checks": ["Plane-wave PAW DFT, on periodic arrays of dislocations 1 to 4 nm apart. PBEsol relaxed the structures, or RPBE those of Fe, Co and Ni, and the other methods are single points. This kind of calculation narrowly missed its check against measurements. r²SCAN gave 9 of 13 bindings within a factor of 1.5 (median error 18%), while H in Al, N in Fe, O in Ta and Ag in Al were 36 to 70% too weak. Differences between like cases had 13 of 16 signs right, but a median error of 53%, where 50% was allowed. That covers only the hosts Al, Fe, Ni, Cu, Ag, Ta and W."], "members": [{"member": "1/2⟨110⟩ 60° dislocation"}, {"member": "1/2⟨110⟩ edge dislocation", "r²SCAN": 0.9}]}]}